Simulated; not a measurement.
{"material": "amorphous Ge₃₅Sb₂₀Se₄₅", "family": "selector and phase-change alloys", "design": {"base": "Se", "second": "Sb", "second_percent": 20, "third": "Ge", "third_percent": 35, "fourth": null, "fourth_percent": 0}, "nominal_atomic_percent": {"Ge": 35.0, "Sb": 20.0, "Se": 45.0}, "method": "A learned potential (a NEP) cooled 6 melts of about 100 atoms (starting temperature 1200 K) at 0.7 K/ps, under 0.3 GPa, and another, PET-MAD, annealed them. r²SCAN+rVV10 then relaxed each glass's atoms and volume at 0 K. The melts were cooled under a load, which was chosen to bring six trial glasses near their measured densities. So fast a quench leaves more disorder than a real glass has, and the composition may really crystallise or unmix. VASP then calculated the cells in r²SCAN+rVV10 at one k-point, without spin. A cell counts as relaxed if no force is over 0.15 eV/Å. A learned potential proposes how the ions follow a strain or a field, and directions in which it slides are pinned. That can leave one cell's modulus a fifth too high. The moduli are Voigt's averages, an upper bound. Neighbours are counted within 0.4 Å of the sum of their covalent radii but not across four-membered rings, and their means are over the atoms. The mean bond length averages each kind of bond's median. The formation energy is from the elements' crystals and molecules, whose runs had their own cutoff and k-meshes, with no correction. The electrons' responses are plain r²SCAN's. The spectrum is of independent electrons on a finer mesh, with the empty bands raised by HSE06's shift. Tauc's line is fitted where α is 100,000 to 400,000 per cm. The index is at 1550 nm, from that spectrum alone. The index leaves out the defects' absorption, below the Tauc gap or under 0.25 eV in r²SCAN. A nearly gapless cell's index can be a fifth from the others'.", "check_against_measurements": {"summary": "Against measurements on chalcogenide films and glasses, this method's mean error, and its root-mean-square error in a change, were: density 3% low and 4% (32 cases, and 1 with no value); Young's modulus 14% low and 20% (32 cases); index 7% high and 11% (18 cases); dielectric constant κ 4% high and 24% (8 cases, and 2 with no value); Tauc gap 22% low and 29% (27 cases). Over amorphous materials of all sorts, they were 1% high and 2% for 50 bond lengths, and 1% high and 13% for 53 coordination numbers. Between like materials the Tauc gap did no better than predicting no change. There were too few cases to judge dielectric constant κ. No formation energy or thermal conductivity was compared.", "properties": {"density": {"bar": "met", "least_change_taken_as_resolved": "10%"}, "Young's modulus": {"bar": "missed, with an error in a change of 20%, against a bar of 13% and 44% for predicting no change", "least_change_taken_as_resolved": "22%"}, "refractive index": {"bar": "missed, with an error in a change of 11%, against a bar of 3.5% and 22% for predicting no change", "least_change_taken_as_resolved": "13%"}, "mean bond length": {"bar": "missed, with an error in a change of 2.7% among films, against a bar of 2% and 22% for predicting no change", "least_change_taken_as_resolved": "4%"}, "mean coordination number": {"bar": "missed, with an error in a change of 13% (15% among films), against a bar of 10% and 69% for predicting no change", "least_change_taken_as_resolved": "17%"}}, "failed": {"Tauc gap, between like materials": "an error in a change of 29%, against a bar of 9% and 24% for predicting no change"}}, "remarks": ["Tauc's line is fitted to the cells' mean r²SCAN spectrum of independent electrons, raised by that much, where α is 100,000 to 400,000 cm⁻¹."], "density_g_per_cm3": {"mean": 5.053, "standard_error": 0.011, "cells": 6}, "youngs_modulus_gpa": {"mean": 30.246, "standard_error": 1.499, "cells": 6}, "refractive_index": {"mean": 3.937, "standard_error": 0.1, "cells": 4}, "static_dielectric_constant": {"mean": 22.803, "standard_error": 1.6, "cells": 3}, "tauc_gap_ev": {"mean": 0.734, "standard_error": 0.033, "cells": 4}, "mean_coordination": {"mean": 2.967, "standard_error": 0.022, "cells": 6}, "mean_bond_length_angstrom": {"mean": 2.545, "standard_error": 0.003, "cells": 6}, "formation_energy_ev_per_atom": {"mean": -0.098, "standard_error": 0.003, "cells": 6}, "reuss_lower_bound_on_youngs_modulus_gpa": 27.902, "neighbours": {"Ge": {"Ge": {"number": 0.886, "median_distance_angstrom": 2.51}, "Sb": {"number": 0.619, "median_distance_angstrom": 2.714}, "Se": {"number": 2.271, "median_distance_angstrom": 2.424}}, "Sb": {"Ge": {"number": 1.083, "median_distance_angstrom": 2.714}, "Sb": {"number": 1.1, "median_distance_angstrom": 2.916}, "Se": {"number": 1.033, "median_distance_angstrom": 2.661}}, "Se": {"Ge": {"number": 1.767, "median_distance_angstrom": 2.424}, "Sb": {"number": 0.459, "median_distance_angstrom": 2.661}}}, "spectrum": {"note": "Near and below the gap it includes the defect states that so fast a quench leaves.", "photon_energy_ev": [0.2, 0.7, 1.2, 1.7, 2.2, 2.7, 3.2, 3.7], "epsilon_2": [0.0, 1.889, 3.75, 7.739, 9.718, 11.726, 12.545, 13.009]}, "notes_on_the_results": {"remarks": ["Cell 4 gave no response to a field. Its ε∞ was very uneven or far too large, as a level in the gap can make it, and is left out.", "HSE06's highest filled and lowest empty levels at Γ, which may be a defect's, lie 0.81, 0.62, 1.07, 0.63 eV apart in the cells. It puts the six levels on each side of the gap 0.33 eV further apart, on average, than r²SCAN does.", "The cells' own indices are 4.161, 3.858, 3.715, 4.030, and those cells' mean density is 5.052 g/cm³.", "These cells' mean spectrum absorbs at the index's wavelength (α is about 30,000 cm⁻¹), so that figure is the real part."]}, "run_times": ["melt and quench on a learned NEP in LAMMPS, and an anneal on PET-MAD-S 1.6, 6 runs (100 atoms): 1,233 to 1,343 s each on 4 vCPUs (AMD EPYC).", "r²SCAN+rVV10 relaxation in VASP, 6 runs (100 atoms): 557 to 1,734 s each on 16 vCPUs (AMD EPYC).", "r²SCAN response to a field in VASP, 4 runs (100 atoms): 2,165 to 5,392 s each on 16 vCPUs (AMD EPYC).", "r²SCAN+rVV10 force constants in VASP, 4 runs (100 atoms): 518 to 764 s each on 16 vCPUs (AMD EPYC).", "r²SCAN+rVV10 elastic constants in VASP, 6 runs (100 atoms): 905 to 1,393 s each on 16 vCPUs (AMD EPYC).", "HSE06 levels in VASP, 4 runs (100 atoms): 218 to 259 s each on 16 vCPUs (AMD EPYC).", "r²SCAN optical spectrum in VASP, 4 runs (100 atoms): 430 to 643 s each on 16 vCPUs (AMD EPYC, Intel Xeon)."]}